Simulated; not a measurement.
{"formula": "MgMoO4", "space_group": "I4_1/amd", "property": "infrared spectrum", "method": {"name": "r²SCAN, from the harmonic vibrations at Γ and the Born charges", "program": "dft", "known_error": "In our tests of r²SCAN on 200 measured infrared and Raman lines of 41 crystals, half of the frequencies were within 1.6% and nine in ten within 7%, soft ones worst, but no intensity was compared with a measurement."}, "notes": ["By symmetry, the optical modes are 2A1g + 4B1g + B2g + 5Eg, seen in Raman spectra alone; 3A2u + 4Eu, seen in infrared spectra alone; and A1u + A2g + B1u + 2B2u, seen in neither.", "Only a few kinds of bond are examined in naming a mode's motion, so it may also stretch others.", "The lines are at their harmonic, transverse frequencies, and a negative one is imaginary. Stability away from Γ wasn't calculated. Intensities are areas, averaged over directions and for a mole of the formula as it's written. A relative one has the largest as 100, and is null where symmetry forbids the line. Brackets give the direction of the field that is absorbed. Only the main shares of the kinetic energy are given.", "The remaining notes are on the crystal's structure and ground state.", "In a wide-gap oxide of Ti, V, Nb, Ta, Mo or W, the gap in r²SCAN is typically 0 to 15% below the measured edge of absorption, by our tests."], "caution": "The crystal's structure or ground state is in some doubt; see the notes after the results.", "structure": {"origin_choice": 2, "cell": {"a": 6.725, "c": 6.638}, "sites": [["Mg", "4a", 0, 0.75, 0.125], ["Mo", "4b", 0, 0.25, 0.375], ["O", "16h", 0, 0.0402, 0.2152]], "relaxed_in": "r²SCAN", "starting_structure": "a guess, made by putting other elements into a known structure and scaling its cell"}, "values": {"infrared_active_lines": 7, "strongest_line_cm-1": null, "as_calculated_for_the_unstable_structure": {"strongest_line_cm-1": 855, "its_intensity_km_per_mol": 1967, "total_intensity_km_per_mol": 4099, "highest_polar_longitudinal_frequency_cm-1": 973, "lines": [{"frequency_cm-1": -46, "symmetry": "A2u (∥ c)", "relative_intensity": 29, "raman_active": false, "kinetic_energy": "Mg 65%, O 35%"}, {"frequency_cm-1": -20, "symmetry": "Eg", "relative_intensity": null, "raman_active": true, "kinetic_energy": "O 84%", "motion": "turns MoO₄ groups"}, {"frequency_cm-1": 93, "symmetry": "B1g", "relative_intensity": null, "raman_active": true, "kinetic_energy": "Mg 58%, Mo 23%, O 18%"}, {"frequency_cm-1": 112, "symmetry": "B1u", "relative_intensity": null, "raman_active": false, "kinetic_energy": "O 100%", "motion": "turns MoO₄ groups"}, {"frequency_cm-1": 119, "symmetry": "Eg", "relative_intensity": null, "raman_active": true, "kinetic_energy": "Mo 57%, O 35%", "motion": "shifts MoO₄ groups"}, {"frequency_cm-1": 175, "symmetry": "B1g", "relative_intensity": null, "raman_active": true, "kinetic_energy": "Mo 48%, Mg 40%", "motion": "shifts MoO₄ groups"}, {"frequency_cm-1": 179, "symmetry": "Eu (⊥ c)", "relative_intensity": 2, "raman_active": false, "kinetic_energy": "O 93%", "motion": "turns MoO₄ groups"}, {"frequency_cm-1": 204, "symmetry": "A2g", "relative_intensity": null, "raman_active": false, "kinetic_energy": "O 100%", "motion": "turns MoO₄ groups"}, {"frequency_cm-1": 277, "symmetry": "A1g", "relative_intensity": null, "raman_active": true, "kinetic_energy": "O 100%", "motion": "bends MoO₄ groups"}, {"frequency_cm-1": 286, "symmetry": "B2g", "relative_intensity": null, "raman_active": true, "kinetic_energy": "O 100%", "motion": "bends MoO₄ groups"}, {"frequency_cm-1": 287, "symmetry": "Eu (⊥ c)", "relative_intensity": 20, "raman_active": false, "kinetic_energy": "O 79%, Mg 16%"}, {"frequency_cm-1": 317, "symmetry": "Eu (⊥ c)", "relative_intensity": 14, "raman_active": false, "kinetic_energy": "Mg 71%, Mo 19%", "motion": "stretches Mg–O"}, {"frequency_cm-1": 338, "symmetry": "A2u (∥ c)", "relative_intensity": 0, "raman_active": false, "kinetic_energy": "O 53%, Mo 26%, Mg 21%", "motion": "bends MoO₄ groups"}, {"frequency_cm-1": 339, "symmetry": "Eg", "relative_intensity": null, "raman_active": true, "kinetic_energy": "Mg 60%, O 21%, Mo 19%", "motion": "stretches Mg–O"}, {"frequency_cm-1": 371, "symmetry": "A1u", "relative_intensity": null, "raman_active": false, "kinetic_energy": "O 100%", "motion": "bends MoO₄ groups"}, {"frequency_cm-1": 379, "symmetry": "Eg", "relative_intensity": null, "raman_active": true, "kinetic_energy": "O 78%, Mg 19%", "motion": "bends MoO₄ groups"}, {"frequency_cm-1": 380, "symmetry": "B2u", "relative_intensity": null, "raman_active": false, "kinetic_energy": "O 100%", "motion": "bends MoO₄ groups"}, {"frequency_cm-1": 429, "symmetry": "B1g", "relative_intensity": null, "raman_active": true, "kinetic_energy": "O 89%", "motion": "bends MoO₄ groups"}, {"frequency_cm-1": 825, "symmetry": "B1g", "relative_intensity": null, "raman_active": true, "kinetic_energy": "O 80%, Mo 19%", "motion": "stretches Mo–O antisymmetrically"}, {"frequency_cm-1": 855, "symmetry": "Eu (⊥ c)", "relative_intensity": 100, "raman_active": false, "kinetic_energy": "O 82%, Mo 18%", "motion": "stretches Mo–O antisymmetrically"}, {"frequency_cm-1": 857, "symmetry": "A2u (∥ c)", "relative_intensity": 43, "raman_active": false, "kinetic_energy": "O 78%, Mo 22%", "motion": "stretches Mo–O antisymmetrically"}, {"frequency_cm-1": 890, "symmetry": "Eg", "relative_intensity": null, "raman_active": true, "kinetic_energy": "O 82%, Mo 18%", "motion": "stretches Mo–O antisymmetrically"}, {"frequency_cm-1": 956, "symmetry": "B2u", "relative_intensity": null, "raman_active": false, "kinetic_energy": "O 100%", "motion": "stretches Mo–O symmetrically"}, {"frequency_cm-1": 964, "symmetry": "A1g", "relative_intensity": null, "raman_active": true, "kinetic_energy": "O 100%", "motion": "stretches Mo–O symmetrically"}]}}, "ground_state": {"method": "r²SCAN", "program": "dft", "energy_above_hull_meV_per_atom": 88, "magnetic_order": "none"}, "notes_on_the_results": {"notes": ["No line or strength counts as a value, since the structure is unstable.", "The Born charges, as means over directions and each element's atoms, are 2.78 for Mg, 3.80 for Mo and −1.64 for O. A line's dipole needn't follow from the mean Born charges, since their principal values run from −3.07 to −0.88 for O.", "An imaginary frequency means that in r²SCAN the crystal would distort along that vibration. Moving the atoms along the vibration at 46i cm⁻¹ would lower the space group to I4_1md.", "The remaining notes are on the crystal's structure and ground state.", "The crystal lies 88 meV per atom above another structure of this formula, a measured one (COD 2300504) in space group C2/m."]}, "run_times": {"this_property": ["r²SCAN DFPT Γ-point phonons, permittivity and Born charges with their ground state (12 atoms, 4×4×4 k-mesh, further k-points of its own for the field's response): 33 s on 16 vCPUs (Intel Xeon)."]}}